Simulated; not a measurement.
{"formula": "Ni4AlSi", "space_group": "C2/m", "property": "electric field gradients and quadrupole couplings", "method": {"name": "r²SCAN", "program": "our DFT code", "known_error": "In our tests on 74 crystals, 83 quadrupole couplings of various elements lay typically 10% from the measured ones, and within 25% four times in five, though small ones can be far off."}, "notes": ["The gradients are for atoms at rest. Vzz is the tensor's principal value of largest size. A coupling is the size of eQVzz/h, for the isotope's tabulated quadrupole moment Q (Stone, IAEA, INDC(NDS)-0833, 2021). A site's number counts its element's sites in the structure's order."], "caution": "Some of these results are doubtful; see the notes after them.", "values": {"sites": {"Ni1": {"Vzz_1e21_V_per_m2": -1.28, "asymmetry": 0.57, "isotope": "61Ni", "quadrupole_coupling_size_MHz": 5.02, "highest_NQR_line_MHz": 2.64}, "Ni2": {"Vzz_1e21_V_per_m2": -1.27, "asymmetry": 0.32, "isotope": "61Ni", "quadrupole_coupling_size_MHz": 4.97, "highest_NQR_line_MHz": 2.52}, "Al": {"Vzz_1e21_V_per_m2": 0.63, "asymmetry": 0.06, "Vzz_axis": "at 75° to its shortest bond (to Ni)", "isotope": "27Al", "quadrupole_coupling_size_MHz": 2.25, "highest_NQR_line_MHz": 0.674}, "Si": {"Vzz_1e21_V_per_m2": -1.22, "asymmetry": 0.8}}}, "structure": {"cell": {"a": 8.891, "b": 2.715, "c": 5.751, "beta": 109.07}, "sites": [["Ni", "4i", 0.336, 0, 0.1847], ["Ni", "4i", 0.3482, 0, 0.6573], ["Al", "2a", 0, 0, 0], ["Si", "2c", 0, 0, 0.5]], "relaxed_in": "r²SCAN", "starting_structure": "a calculated one from the Alexandria database"}, "ground_state": {"method": "r²SCAN", "program": "our DFT code", "energy_above_hull_meV_per_atom": 89, "magnetic_order": "none"}, "notes_on_the_results": {"notes": ["By Löwdin's projections, Al's p orbital along the axis of Vzz holds 0.84 electrons, and the two across it 0.87 each on average. These counts move charge from anions to cations, so they compare only between sites with like neighbours, and to about 0.03 electron. In our tests an imbalance of under 0.2 electron followed the gradient poorly.", "The gradient at Ni1 and Ni2 is less sure than the known error says. In our repeats of gradients over 0.3 × 10²¹ V/m² that passed our other checks, our DFT code's and VASP's sizes differed by over a quarter at 17 of 48 sites of Ni and 12 of 44 of Ir, against 4% of all others.", "At Ni1, Ni2 and Si, a coarser mesh of k-points may change the gradient by up to a quarter, or by 0.04 × 10²¹ V/m² where it is small.", "The remaining notes are on the crystal's structure and ground state.", "The crystal lies 89 meV per atom above another structure of this formula, one built by analogy with a form of Ni₄AlGe, in space group Pmc2_1."]}, "run_times": {"this_property": ["Our DFT code, r²SCAN single point with electric field gradients, 2 runs (6 atoms): 29 s (5,880 k-points) and 30 s (3,159 k-points) on 16 vCPUs (Intel Xeon).", "Our DFT code, r²SCAN single point (6 atoms, 1,470 k-points): 46 s on 4 vCPUs (AMD EPYC).", "Together these used 19 vCPU-minutes."]}}